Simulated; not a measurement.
{"formula": "Sr2Co2As2N", "space_group": "C2/m", "property": "plasma frequency and Fermi velocity", "method": {"name": "r²SCAN", "program": "The DFT code and BoltzTraP2 26.3.1", "known_error": "In our tests on 28 metals, its plasma frequencies missed the measured ones by 13% in the median and were mostly too high, most of all in the magnets Fe and FeSn, at 1.7 and 2.6 times the measured."}, "notes": ["BoltzTraP2 interpolated the bands from 1156 irreducible k-points. The sums over the Fermi surface are at 300 K, without spin–orbit coupling, averaged over magnetic domains. The plasma frequency is Drude's, unscreened. All electrons are taken to have one mean free path λ, which isn't calculated. Correlations that make electrons heavier are left out.", "These are the figures of the magnetic order that is given, and can change much with that order.", "The remaining notes are on the crystal's structure and ground state.", "r²SCAN can give a metal moments that are too large, or that the real one lacks, and can choose the wrong order."], "caution": "The crystal's structure or ground state is in some doubt; see the notes after the results.", "values": {"plasma_frequency_eV": 1.91, "rms_fermi_velocity_1e5_m_per_s": 2.58, "resistivity_times_mean_free_path_1e-16_ohm_m2": 37.3, "lowest_plasma_frequency_eV": 1.39, "highest_plasma_frequency_eV": 2.29, "resistivity_times_mean_free_path_along_best_axis_1e-16_ohm_m2": 27.1, "resistivity_times_mean_free_path_along_worst_axis_1e-16_ohm_m2": 62.2}, "structure": {"cell": {"a": 11.323, "b": 3.959, "c": 7.137, "beta": 124.13}, "sites": [["Sr", "4i", 0.4455, 0, 0.6996], ["Co", "4i", 0.1767, 0, 0.0673], ["As", "4i", 0.1886, 0, 0.7411], ["N", "2a", 0, 0, 0]], "relaxed_in": "r²SCAN", "starting_structure": "a calculated one from the Alexandria database"}, "ground_state": {"method": "r²SCAN", "program": "dft", "energy_above_hull_meV_per_atom": 0, "magnetic_order": "antiferromagnetic"}, "notes_on_the_results": {"notes": ["The plasma frequency is 2.29 eV at 15° from a, 1.93 along b and 1.39 at 15° from the normal to the ab plane, with a root mean square of 1.91. On their own k-mesh, these sums have 0.39 states per eV and atom at the Fermi level.", "The resistivity times λ is 27.1 × 10⁻¹⁶ Ω m² at 14° from a, 36.6 along b and 62.2 at 14° from the normal to the ab plane, with a harmonic mean of 37.3.", "The remaining notes are on the crystal's structure and ground state.", "In its magnetic order, a distortion strains the crystal by up to 1.2% and shifts atoms by up to 0.08 Å, which is averaged out in the structure that is given."]}, "run_times": {"this_property": ["r²SCAN single point with band energies, 6 runs (14 atoms, 432 k-points, spin-polarised): from 60 s (bands at 170 k-points) to 1.7 min (bands at 442 k-points) on 16 vCPUs (AMD EPYC), summing to 8.2 min.", "BoltzTraP2, band interpolation and Boltzmann transport, 3 runs (14 atoms, 12 bands): from 4 s (170 irreducible k-points) to 7 s (1,156 irreducible k-points) on 4 vCPUs (Intel Xeon), summing to 15 s.", "Together these used 2.2 vCPU-hours."]}}